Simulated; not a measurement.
{"formula": "Ni4ZnB", "space_group": "Immm", "property": "orbital make-up of the electronic states", "method": {"name": "r²SCAN, with Löwdin's projections of the states", "program": "our DFT code", "known_error": "In our tests on 61 crystals, our DFT code and VASP agreed within 0.05 eV on a centre and 1 point on a share nine times in ten, but another choice of orbitals often changes a share by 10 to 60% of itself, and typically moves a centre by 0.1 eV, or by 0.3 for an early metal's d and 0.7 for a metal's p."}, "notes": ["Our DFT code projects the states on free atoms' orbitals, made orthogonal by Löwdin's method, and our own script averages over energy, so counts and shares are approximate.", "A shell's centre is the mean energy of the middle 80% of its filled states, over all its element's atoms, and its marks are the means around their 10% and 90% points. Its count includes its share of the bonds, so a formally empty shell has one too.", "In our tests against measurement (in arXiv:1505.05245 and arXiv:2007.11150), r²SCAN put the d states of Zn and Cd 1.6 to 3.2 eV too high.", "Energies are from the Fermi level, and states are counted down to −12 eV, or −17 for Zn 3d and B 2p. A shell may have gaps between its marks, so its centre is a mean and needn't be a level. Weight in a distant band can pull a mark far out, and the centre too.", "Densities of states are of both spins, and are converged to about 5%, except beside narrow peaks and in dips. Those at the Fermi level are averaged over about 0.1 eV, so beside a steep edge they take in its tail.", "The rest of the states lies in shells that aren't named, such as most elements' outer s, or in no orbital, as between the atoms. Most metals' empty p shells aren't projected on, so their neighbours' counts and shares take in part of that weight."], "values": {"filled_shells": {"Ni 3d": {"electrons_per_atom": 8.9, "centre_eV": -1.98, "lower_mark_eV": -4.1, "upper_mark_eV": -0.6}, "Zn 3d": {"electrons_per_atom": 10.0, "centre_eV": -7.2, "lower_mark_eV": -7.4, "upper_mark_eV": -6.6}, "B 2p": {"electrons_per_atom": 2.8, "centre_eV": -5.61, "lower_mark_eV": -9.1, "upper_mark_eV": -2.2}}, "states_at_the_fermi_level_per_eV_per_atom": 0.5, "mean_states_per_eV_per_atom_in_ranges_from_the_fermi_level": {"−1.5 to 0 eV": 1.64, "−0.3 to 0 eV": 0.58, "0 to 0.3 eV": 0.58, "0 to 1.5 eV": 0.39}, "shares_at_the_fermi_level_percent": {"Ni 3d": 72, "B 2p": 8, "the rest": 20}, "states_at_the_fermi_level_per_eV_per_atom_of_its_element": {"Ni 3d": 0.54, "Zn 3d": 0.015, "B 2p": 0.23}}, "structure": {"cell": {"a": 4.272, "b": 5.155, "c": 11.093}, "sites": [["Ni", "4g", 0, 0.2807, 0], ["Ni", "4i", 0, 0, 0.1777], ["Ni", "8l", 0, 0.2411, 0.3814], ["Zn", "4j", 0.5, 0, 0.3038], ["B", "4e", 0.2985, 0, 0]], "relaxed_in": "r²SCAN", "starting_structure": "a calculated one from the Alexandria database"}, "ground_state": {"method": "r²SCAN", "program": "our DFT code", "energy_above_hull_meV_per_atom": 96, "magnetic_order": "none"}, "notes_on_the_results": {"notes": ["Within 1.5 eV of the Fermi level the density of states, per eV and atom and averaged over about 0.1 eV, is highest (2.66) at −0.95 eV. It stays above half of that from −1.93 to −0.33 eV, which reaches beyond those 1.5 eV. Within 1.5 eV of the Fermi level it is lowest (0.26) at the upper end of that range."]}, "run_times": {"this_property": ["Our DFT code, r²SCAN single point with density of states (12 atoms, 9×9×9 k-mesh, 17×17×17 k-mesh for the density of states): 34 s on 16 vCPUs (AMD EPYC)."]}}